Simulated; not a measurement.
{"material": "amorphous Ge₁₃Se₅₂Te₃₅", "family": "infrared chalcogenide glasses", "design": {"base": "Se", "second": "Ge", "second_percent": 13, "third": "Te", "third_percent": 35, "fourth": null, "fourth_percent": 0}, "nominal_atomic_percent": {"Ge": 13.0, "Se": 52.0, "Te": 35.0}, "method": "One cell of this glass, which learned potentials quenched from the melt and DFT then relaxed. One cell's values scatter about the glass's. The melts were cooled under a load, which was chosen to bring six trial glasses near their measured densities. So fast a quench leaves more disorder than a real glass has, and the composition may really crystallise or unmix. VASP then calculated the cells in r²SCAN+rVV10 at one k-point, without spin. A cell counts as relaxed if no force is over 0.15 eV/Å. A learned potential proposes how the ions follow a strain or a field, and directions in which it slides are pinned. That can leave one cell's modulus a fifth too high. The moduli are Voigt's averages, an upper bound. Neighbours are counted within 0.4 Å of the sum of their covalent radii but not across four-membered rings, and their means are over the atoms. The mean bond length averages each kind of bond's median. The formation energy is from the elements' crystals and molecules, whose runs had their own cutoff and k-meshes, with no correction. The electrons' responses are plain r²SCAN's. The spectrum is of independent electrons on a finer mesh, with the empty bands raised by HSE06's shift. Tauc's line is fitted where α is 100,000 to 400,000 per cm. The index is at 1550 nm, from that spectrum alone. The index leaves out the defects' absorption, below the Tauc gap or under 0.25 eV in r²SCAN. A nearly gapless cell's index can be a fifth from the others'.", "check_against_measurements": {"summary": "Against measurements on chalcogenide films and glasses, this method's mean error, and its root-mean-square error in a change, were: density 3% low and 4% (32 cases, and 1 with no value); Young's modulus 14% low and 20% (32 cases); index 7% high and 11% (18 cases); dielectric constant κ 4% high and 24% (8 cases, and 2 with no value); Tauc gap 22% low and 29% (27 cases). Over amorphous materials of all sorts, they were 1% high and 2% for 50 bond lengths, and 1% high and 13% for 53 coordination numbers. Between like materials the Tauc gap did no better than predicting no change. There were too few cases to judge dielectric constant κ. No formation energy or thermal conductivity was compared.", "properties": {"density": {"bar": "met", "least_change_taken_as_resolved": "10%"}, "Young's modulus": {"bar": "missed, with an error in a change of 20%, against a bar of 13% and 44% for predicting no change", "least_change_taken_as_resolved": "22%"}, "refractive index": {"bar": "missed, with an error in a change of 11%, against a bar of 3.5% and 22% for predicting no change", "least_change_taken_as_resolved": "13%"}, "mean bond length": {"bar": "missed, with an error in a change of 2.7% among films, against a bar of 2% and 22% for predicting no change", "least_change_taken_as_resolved": "4%"}, "mean coordination number": {"bar": "missed, with an error in a change of 13% (15% among films), against a bar of 10% and 69% for predicting no change", "least_change_taken_as_resolved": "17%"}}, "failed": {"Tauc gap, between like materials": "an error in a change of 29%, against a bar of 9% and 24% for predicting no change"}}, "atoms_in_the_cell": {"Ge": 13, "Se": 52, "Te": 35}, "density_g_per_cm3": 4.858, "youngs_modulus_gpa": 16.183, "mean_coordination": 2.3, "mean_bond_length_angstrom": 2.517, "formation_energy_ev_per_atom": -0.02, "static_dielectric_constant": 19.062, "refractive_index": 3.408, "tauc_gap_ev": 0.744, "bulk_modulus_gpa": 13.134, "shear_modulus_gpa": 6.25, "electronic_dielectric_constant": 11.792, "hse06_gap_between_levels_at_gamma_ev": 0.587, "failures": [], "structure_from_the_learned_potential": {"cubic_cell_side_angstrom": 14.788, "positions_angstrom": {"Ge": [[5.924, 13.945, 8.615], [14.758, 11.465, 10.686], [14.375, 8.933, 13.048], [7.693, 10.706, 3.826], [9.62, 13.521, 8.299], [9.47, 12.594, 1.24], [4.343, 5.784, 2.194], [0.966, 5.346, 1.504], [8.225, 0.194, 11.275], [13.607, 8.264, 1.195], [1.991, 14.131, 5.059], [10.704, 0.334, 13.723], [7.599, 14.108, 5.364]], "Se": [[6.326, 0.698, 6.826], [8.661, 1.469, 13.234], [12.6, 1.703, 13.347], [9.883, 14.073, 6.025], [1.344, 8.206, 11.613], [14.221, 13.778, 11.085], [2.597, 4.276, 2.885], [5.677, 11.917, 14.208], [3.572, 0.726, 3.974], [2.348, 9.071, 6.924], [8.889, 5.31, 1.183], [4.624, 7.429, 10.662], [6.11, 9.661, 2.335], [0.051, 11.247, 8.334], [7.849, 8.66, 8.393], [9.828, 11.693, 3.404], [14.325, 3.769, 0.512], [9.814, 4.926, 5.071], [3.778, 3.744, 6.431], [2.109, 6.502, 14.554], [4.615, 3.582, 10.082], [14.441, 14.474, 4.425], [9.65, 0.799, 9.475], [8.652, 12.792, 12.1], [9.326, 3.176, 6.622], [3.324, 1.149, 12.791], [3.383, 7.759, 1.308], [13.081, 8.219, 8.266], [8.21, 3.377, 2.369], [10.946, 13.278, 12.235], [0.266, 9.953, 0.304], [9.997, 10.889, 14.388], [0.442, 2.221, 6.415], [13.24, 5.959, 8.788], [5.943, 0.347, 10.708], [4.687, 8.731, 6.735], [8.003, 0.502, 3.324], [6.327, 12.124, 5.157], [11.427, 12.064, 8.772], [8.307, 8.607, 4.825], [8.025, 4.287, 8.179], [11.097, 14.356, 1.151], [11.835, 9.139, 2.442], [5.59, 4.956, 0.343], [14.708, 6.953, 2.857], [12.971, 10.245, 11.678], [13.073, 7.178, 13.922], [13.137, 2.581, 9.843], [2.673, 11.914, 4.472], [10.247, 7.679, 11.214], [5.682, 6.26, 4.078], [7.619, 12.26, 8.59]], "Te": [[7.139, 13.788, 1.441], [5.396, 9.287, 9.195], [2.928, 2.247, 0.291], [2.271, 10.573, 11.622], [9.618, 8.756, 0.885], [8.366, 6.047, 11.855], [12.268, 4.953, 4.513], [4.348, 5.456, 8.313], [1.082, 5.654, 8.625], [3.631, 4.61, 12.175], [12.585, 8.345, 5.714], [1.345, 6.867, 6.125], [3.175, 14.497, 1.618], [10.096, 9.491, 6.413], [0.61, 1.909, 10.842], [5.504, 9.76, 12.762], [4.338, 11.3, 1.533], [2.648, 13.473, 13.307], [14.428, 1.911, 2.423], [9.548, 4.013, 10.269], [5.969, 2.591, 1.135], [14.739, 13.664, 13.666], [13.905, 12.419, 2.935], [12.922, 1.963, 7.305], [0.87, 4.584, 11.705], [7.131, 7.914, 14.026], [11.35, 4.789, 0.795], [0.409, 10.69, 4.641], [9.029, 9.729, 10.405], [3.68, 12.679, 8.518], [11.596, 4.017, 12.893], [1.985, 0.103, 7.572], [11.983, 2.291, 3.608], [13.566, 13.477, 7.973], [5.853, 3.872, 4.986]]}}, "structure_relaxed_by_dft": {"cubic_cell_side_angstrom": 14.817, "positions_angstrom": {"Ge": [[5.954, 14.045, 8.642], [14.62, 11.433, 10.644], [14.27, 8.858, 13.034], [7.719, 10.747, 3.72], [9.559, 13.36, 8.41], [9.602, 12.61, 1.21], [4.527, 5.936, 2.034], [1.162, 5.276, 1.383], [8.264, 0.066, 11.328], [13.584, 8.113, 1.172], [2.178, 14.157, 5.116], [10.723, 0.278, 13.743], [7.68, 14.055, 5.396]], "Se": [[6.342, 0.669, 6.763], [8.615, 1.294, 13.336], [12.501, 1.775, 13.211], [9.953, 13.958, 6.154], [1.21, 8.22, 11.552], [14.05, 13.735, 10.973], [2.884, 4.315, 2.725], [5.651, 12.107, 14.07], [3.608, 0.816, 3.83], [2.127, 9.041, 6.823], [9.266, 5.464, 1.657], [4.575, 7.583, 10.741], [6.062, 9.835, 2.192], [0.003, 11.192, 8.26], [8.068, 8.774, 8.065], [9.885, 11.73, 3.383], [14.663, 3.555, 0.428], [10.189, 5.651, 6.232], [3.892, 4.055, 6.38], [2.173, 6.538, 14.458], [4.661, 3.537, 10.04], [14.642, 14.391, 4.424], [9.729, 0.629, 9.524], [8.673, 12.667, 12.117], [9.452, 3.41, 6.65], [3.116, 0.918, 12.67], [3.425, 7.851, 1.142], [12.771, 8.204, 8.552], [8.39, 3.633, 2.806], [10.952, 13.22, 12.258], [0.165, 9.861, 0.272], [10.249, 10.875, 14.446], [0.791, 2.55, 6.394], [13.054, 5.913, 8.878], [5.999, 0.38, 10.744], [4.457, 8.433, 6.764], [8.099, 0.434, 3.371], [6.433, 12.057, 5.232], [11.154, 11.603, 8.881], [8.373, 8.616, 4.671], [7.905, 4.075, 8.255], [11.183, 14.416, 1.159], [11.835, 8.912, 2.51], [5.935, 5.058, 0.305], [14.794, 6.78, 2.774], [12.85, 10.185, 11.657], [13.016, 7.049, 13.934], [13.152, 2.447, 9.59], [2.88, 11.936, 4.533], [10.167, 7.486, 11.152], [5.744, 6.56, 3.961], [7.493, 12.236, 8.682]], "Te": [[7.219, 13.745, 1.499], [5.324, 9.25, 9.058], [3.368, 2.416, 14.785], [2.103, 10.618, 11.662], [9.679, 8.775, 0.907], [8.177, 6.032, 11.911], [12.294, 5.333, 4.767], [4.325, 5.567, 8.427], [0.849, 5.813, 8.691], [3.726, 4.499, 12.188], [12.579, 8.485, 5.992], [0.941, 6.898, 6.123], [2.261, 0.387, 1.699], [9.968, 9.718, 6.372], [0.543, 1.969, 10.674], [5.416, 9.898, 12.662], [4.388, 11.569, 1.444], [2.388, 13.369, 13.37], [14.633, 1.884, 2.422], [9.172, 3.759, 10.479], [6.382, 2.749, 1.287], [14.453, 13.578, 13.506], [14.306, 12.473, 2.718], [13.367, 1.74, 6.945], [0.953, 4.54, 11.729], [7.126, 8.091, 13.93], [11.623, 4.609, 1.148], [0.647, 10.672, 4.477], [8.953, 9.533, 10.342], [3.682, 12.826, 8.631], [11.293, 3.999, 13.22], [2.223, 0.192, 7.595], [11.982, 2.636, 4.403], [13.082, 12.915, 7.647], [6.066, 4.276, 5.081]]}}, "run_times": ["melt and quench on a learned NEP in LAMMPS, and an anneal on PET-MAD-S 1.6, 6 runs (100 atoms): 629 to 913 s each on 4 vCPUs (AMD EPYC, Intel Xeon).", "r²SCAN+rVV10 relaxation in VASP, 6 runs (100 atoms): 681 to 3,187 s each on 16 vCPUs (AMD EPYC, Intel Xeon).", "r²SCAN response to a field in VASP, with no result, 2 runs: 131 to 3,984 s each on 16 vCPUs (AMD EPYC, Intel Xeon).", "r²SCAN+rVV10 elastic constants in VASP, 6 runs (100 atoms): 901 to 1,579 s each on 16 vCPUs (AMD EPYC, Intel Xeon).", "HSE06 levels in VASP, 4 runs (100 atoms): 192 to 263 s each on 16 vCPUs (AMD EPYC, Intel Xeon).", "r²SCAN optical spectrum in VASP, 4 runs (100 atoms): 453 to 803 s each on 16 vCPUs (AMD EPYC, Intel Xeon).", "r²SCAN response to a field in VASP, 2 runs (100 atoms): 2,876 to 6,199 s each on 16 vCPUs (AMD EPYC).", "r²SCAN+rVV10 force constants in VASP, 2 runs (100 atoms): 690 to 1,018 s each on 16 vCPUs (AMD EPYC, Intel Xeon)."]}